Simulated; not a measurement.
{"formula": "Ag2Bi2NpS6", "space_group": "C2/m", "property": "band gap", "method": {"name": "HSE06, without phonons or spin–orbit coupling", "program": "dft", "known_error": "We have no test on such magnets, and in our tests on four magnetic dioxides of actinides HSE06 missed the measured gap by 0.3 eV on average."}, "notes": ["Whether the gap is direct is judged in the zone of the magnetic cell, which is twice as large as the crystal's primitive cell and folds its bands.", "Spin–orbit coupling, which is left out, splits a partly filled f shell, and may change this gap markedly.", "The remaining notes are on the crystal's structure and ground state.", "A partly filled 5f shell has several states in r²SCAN, and a calculation can end in one that is up to 0.1 eV per atom above the lowest, with another gap and another ranking of the magnetic orders.", "The ground state's moments on neptunium are the spins alone, without the orbital moments that spin–orbit coupling brings. The real moments on neptunium, and their order, may be quite different, or they may vanish.", "r²SCAN puts the filled 5f levels of neptunium too high and the empty ones too low, so the real gap may be much wider than r²SCAN's.", "r²SCAN+rVV10 can choose the wrong magnetic order, or give one to a crystal that really has none."], "caution": "The crystal's structure or ground state is in some doubt; see the notes after the results.", "values": {"band_gap_eV": 1.54, "gap_type": "indirect, but nearly direct", "least_direct_gap_eV": 1.55, "band_gap_with_spin_orbit_eV": null}, "structure": {"cell": {"a": 7.032, "b": 12.064, "c": 6.475, "beta": 109.94}, "sites": [["Ag", "4g", 0, 0.1595, 0], ["Bi", "4h", 0, 0.3319, 0.5], ["Np", "2c", 0, 0, 0.5], ["S", "4i", 0.2387, 0, 0.252], ["S", "8j", 0.2389, 0.1644, 0.7494]], "relaxed_in": "r²SCAN+rVV10", "starting_structure": "a calculated one from the Alexandria database"}, "ground_state": {"method": "r²SCAN+rVV10", "program": "dft", "energy_above_hull_meV_per_atom": 22, "band_gap_eV": 0.79, "band_gap_with_spin_orbit_eV": 0.72, "magnetic_order": "antiferromagnetic", "kind_of_order_is_decided_in_this_method": false}, "notes_on_the_results": {"notes": ["HSE06 with spin–orbit coupling isn't set up here for magnets. The change that the coupling makes in r²SCAN+rVV10 would leave a gap of 1.47 eV, but what it does to this partly filled shell there needn't hold in HSE06.", "The remaining notes are on the crystal's structure and ground state.", "The crystal's relaxation moved far from the starting structure.", "The magnetic order is undecided, since the states that were compared may fill their orbitals differently.", "An earlier run with moments ended about 53 meV per atom below the ground state that is given, in a state of the electrons that the final runs didn't find again. So the crystal's energy is probably too high by about that, and the differences between its magnetic orders are in doubt."]}, "run_times": {"this_property": ["HSE06 single point with band energies, 2 runs (22 atoms, 18 k-points, bands at 8 k-points, spin-polarised): 16 min each on 32 vCPUs (Intel Xeon).", "PBEsol+U single point, 2 runs (22 atoms, 9 k-points, spin-polarised): 28 s to 1.8 min each on 4 vCPUs (Intel Xeon).", "PBEsol+U single point (22 atoms, 9 k-points, spin-polarised): 74 s on 16 vCPUs (Intel Xeon).", "PBEsol+U search for the lowest filling of the orbitals (22 atoms, 9 k-points, spin-polarised, light settings): 4.2 min on 4 vCPUs (Intel Xeon).", "Together these used 18 vCPU-hours."]}}